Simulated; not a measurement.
{"formula": "YIn3Br6", "space_group": "P2_1/c", "property": "effective masses", "method": {"name": "r²SCAN+rVV10 without spin–orbit coupling or phonons, as the bare bands' conductivity masses, averaged over each edge's carriers at 300 K", "program": "The DFT code and BoltzTraP2 26.3.1", "known_error": "In our tests against HSE06 with spin–orbit coupling, r²SCAN's mean masses were 8% off for the electrons of 12 semiconductors and 13% off for the holes of nine, which were mostly too light."}, "notes": ["A carrier's mass is the harmonic mean over directions.", "The distance to the next band is the least at one k-point, among the states within 0.1 eV of the edge.", "Spin–orbit coupling on its heavy atoms can change the masses markedly.", "Spin–orbit coupling splits a degenerate valence top, and can make the holes' density-of-states mass lighter.", "Coordinates of k are in the reciprocal axes of the conventional cell.", "The remaining notes are on the crystal's structure and ground state.", "The gap of a halide in r²SCAN+rVV10 is typically 25 to 35% too narrow, by our tests."], "structure": {"cell": {"a": 7.279, "b": 8.685, "c": 12.313, "beta": 119.36}, "sites": [["Y", "2a", 0, 0, 0], ["In", "2d", 0.5, 0, 0.5], ["In", "4e", 0.3087, 0.0927, 0.761], ["Br", "4e", 0.0798, 0.069, 0.2408], ["Br", "4e", 0.2232, 0.7243, 0.0791], ["Br", "4e", 0.3663, 0.1559, 0.0431]], "relaxed_in": "r²SCAN+rVV10", "starting_structure": "a calculated one from the Open Quantum Materials Database"}, "values": {"electron_mass_mₑ": 1.3, "electron_masses_by_direction_mₑ": {"at 11° from c": 0.57, "at 11° from the normal to the bc plane": 2.3, "along b": 5.8}, "electron_density_of_states_mass_mₑ": 2.3, "effective_density_of_conduction_states_at_300_K_per_cm3": 9e+19, "conduction_bottom_at": "zone-boundary point k = (0.5, 0, 0)", "distance_to_the_next_conduction_band_eV": 0.0, "hole_mass_mₑ": 1.9, "hole_masses_by_direction_mₑ": {"at 2° from a": 1.5, "along b": 1.7, "at 2° from the normal to the ab plane": 3.3}, "hole_density_of_states_mass_mₑ": 4.0, "effective_density_of_valence_states_at_300_K_per_cm3": 2e+20, "valence_top_at": "zone-boundary point k = (0, 0.5, 0.5)", "distance_to_the_next_valence_band_eV": 0.0}, "ground_state": {"method": "r²SCAN+rVV10", "program": "dft", "energy_above_hull_meV_per_atom": 32, "magnetic_order": "none"}, "notes_on_the_results": {"notes": ["Two bands meet at the valence top, to within 5 meV."]}, "run_times": {"this_property": ["r²SCAN+rVV10 single point with band energies, 6 runs (20 atoms, 16 k-points): from 8 s (bands at 28 k-points) to 37 s (bands at 320 k-points) on 16 vCPUs (AMD EPYC), summing to 2.4 min.", "r²SCAN+rVV10 single point with band energies (20 atoms, 16 k-points, bands at 1 k-point): 18 s on 4 vCPUs (Intel Xeon).", "BoltzTraP2, band interpolation and Boltzmann transport (20 atoms, 10 bands, 560 irreducible k-points): 13 s on 4 vCPUs (Intel Xeon).", "Together these used 40 vCPU-minutes."]}}